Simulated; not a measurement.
{"formula": "ScCuAs2", "space_group": "I4/mmm", "property": "optical response and colour of a metal", "method": {"name": "r²SCAN", "program": "dft", "known_error": "In our tests on 21 metals, its reflectance near 633 nm missed the measured one by 4 percentage points in the median, but by 19 to 28 in copper, TiN and AuAl₂, and in an earlier test by 38 in VN."}, "notes": ["The spectrum is that of independent particles, without local fields or spin–orbit coupling. The free electrons' damping isn't calculated, but taken as 0.1 eV. The transitions between bands are smeared by 0.1 eV, and their lifetimes, which would smooth peaks and dips, are left out.", "A reflectance is a flat surface's at normal incidence, and the colour is that of its mirror reflection in daylight. They and ε are means over polarisations. The film is free-standing and has that mean ε, and the sunlight is AM1.5G. The sphere is far smaller than the wavelength, and a value for a range is a mean over photon energy.", "r²SCAN puts the filled d bands of Cu too high, so any transitions from them begin too low, in a true metal by some tenths of an eV.", "The lowest plasmon is taken as the first energy at which ε₁ rises through zero with an ε₂ under 2, or under 5 if that zero is sharp. The strongest peak of energy loss can lie far higher. Over 8 eV ε₁ often grazes zero, so the plasmon can be many eV wide, and another zero could have counted. Its energy hasn't been tested against measurement."], "caution": "The crystal's structure or ground state is in some doubt; see the notes after the results.", "structure": {"cell": {"a": 3.75, "c": 19.288}, "sites": [["Sc", "4e", 0, 0, 0.1175], ["Cu", "4d", 0, 0.5, 0.25], ["As", "4c", 0, 0.5, 0], ["As", "4e", 0, 0, 0.3347]], "relaxed_in": "r²SCAN", "starting_structure": "a calculated one from the Alexandria database"}, "values": {"unscreened_plasma_energy_of_free_electrons_eV": 5.26, "least_unscreened_plasma_energy_over_polarisations_eV": 1.49, "polarisation_of_plasmon_and_onset": "across c", "lowest_plasmon_eV": 17.62, "interband_onset_eV": null, "reflectance_percent": {"450 nm": 50, "550 nm": 53, "633 nm": 54, "650 nm": 53}, "permittivity_at_633_nm": {"ε1": 3.9, "ε2": 21}, "interband_ε2": {"0.5 eV": 10, "0.75 eV": 20, "1 eV": 20, "1.25 eV": 22, "1.5 eV": 21, "2 eV": 21, "3 eV": 15, "5 eV": 9.0}, "colour_CIELAB": {"L*": 78, "a*": -1, "b*": 2, "C*": 3}, "sunlight_absorbed_by_an_opaque_piece_percent": 42, "daylight_through_a_10_nm_film_percent": 22, "width_of_hyperbolic_range_eV": 0.53, "absorption_of_a_small_sphere_in_water_um2_per_um3": {"400 to 700 nm": 14, "700 to 1350 nm": 4.9}, "mean_interband_ε2_from_800_to_2500_nm": 19}, "ground_state": {"method": "r²SCAN", "program": "dft", "energy_above_hull_meV_per_atom": 38, "magnetic_order": "none"}, "notes_on_the_results": {"notes": ["The free electrons' plasma energy is 5.26 eV (6.4 across c and 1.5 along c). The plasmon is given for light polarised across c, where the crystal conducts best. That polarisation's ε₁ first rises through zero at 2.18 eV, but with an ε₂ of 18 that is too damped to count as a plasmon. The lowest zero that is sharp, or has little loss, is the plasmon at 17.62 eV.", "Up to 8 eV, the mean ε₂ of the transitions between bands has a local peak of 22 at 1.3 eV. For light polarised across c, the ε₂ of the transitions between bands is already over 1 at 0.3 eV, the lowest energy that is looked at, so no onset is given. A clear window, in which it stays under 1 just above the plasmon, is looked for only where the plasmon lies under 5 eV.", "At 633 nm, by axis, ε is −1.2 + 19i across c and 14 + 25i along c.", "The absorption of a small sphere of it in water has no strong, clear peak between 0.5 and 5 eV, but rises to 59 μm² per μm³ by 5 eV. The sphere's plasmon needs ε₁ near −3.5 and a small ε₂.", "From 0.36 eV to 0.89 eV the crystal is hyperbolic: ε₁ is negative for one polarisation and positive for another, and in both larger in size than ε₂. The loss matters least at 0.48 eV, where ε is −145 + 49i across c and 18 + 5.1i along c. Its lower end is set by the positive ε₁, and just beyond it ε is 7.7 + 7.9i along c. Its upper end is set by the negative ε₁, and just beyond it ε is −28 + 28i across c.", "The remaining notes are on the crystal's structure and ground state.", "Another structure of this formula, one built by analogy with a form of LuCuAs₂, in space group P4/nmm, lies 25 meV per atom below the crystal."]}, "run_times": {"this_property": ["r²SCAN single point with independent-particle optics (8 atoms, 512 k-points, 112 bands, k·p interpolation between the k-points): 2.5 min on 4 vCPUs (Intel Xeon)."]}}